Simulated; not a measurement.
{"formula": "SrBiMnFeO6", "space_group": "R3", "property": "band gap and magnetic moments under pressure", "method": {"name": "r²SCAN+U (U = 1.7 eV on Mn and 2.5 eV on Fe), from cells of slightly less and more volume with the shape and atoms relaxed, at 0 K", "program": "dft", "known_error": "In our tests of r²SCAN on nine mostly stiff crystals without moments, the gap's dE/d ln V was on average 1.0 eV from the measured one and its dE/dP 7 meV per GPa, though a soft crystal's error per GPa can be many times that, and those tests say nothing of a magnet's slopes."}, "notes": ["The slopes leave out spin–orbit coupling, which can change them.", "The remaining notes are on the crystal's structure and ground state.", "In our tests on oxides, the gap in r²SCAN with a U missed measured ones by 0.5 eV on average, and was about as often too wide as too narrow.", "r²SCAN+U can choose the wrong magnetic order, or give one to a crystal that really has none."], "structure": {"cell": {"a": 5.507, "c": 13.349}, "sites": [["Sr", "3a", 0, 0, 0], ["Bi", "3a", 0, 0, 0.4788], ["Mn", "3a", 0, 0, 0.2518], ["Fe", "3a", 0, 0, 0.7533], ["O", "9b", 0.0214, 0.554, 1.0109], ["O", "9b", 0.1139, 0.3425, 0.8399]], "relaxed_in": "r²SCAN+U (U = 1.7 eV on Mn and 2.5 eV on Fe)", "starting_structure": "a calculated one from the Materials Project"}, "values": {"gap_slope_with_pressure_meV_per_GPa": 29.6, "gap_slope_with_log_volume_eV": -4.57, "least_direct_gap_slope_with_log_volume_eV": -4.82, "log_moment_slope_with_log_volume": 0.12, "hydrostatic_bulk_modulus_GPa": 154}, "ground_state": {"method": "r²SCAN+U", "program": "dft", "energy_above_hull_meV_per_atom": 8, "band_gap_eV": 1.52, "band_gap_with_spin_orbit_eV": 1.5, "magnetic_order": "ferromagnetic"}, "notes_on_the_results": {"notes": ["With 2% less and more volume (steps of 0.02 in ln V), and the shape and atoms relaxed, in the same magnetic order, the pressure changes by +3.25 and −2.92 GPa, which is a bulk modulus of 154 GPa. Each 1% of volume changes a by 0.29% and c by 0.41%.", "The r²SCAN+U gap changes by +90 meV when squeezed and by −92 meV when stretched, so dE/d ln V is −4.57 eV and dE/dP is 29.6 meV per GPa.", "The least direct gap changes by +97 meV when squeezed and by −96 meV when stretched, so its dE/d ln V is −4.82 eV and its dE/dP is 31.2 meV per GPa.", "The integral of the spin density's size, which is 0.82 μB per atom, changes by −0.23% when squeezed and by +0.26% when stretched, so d ln m/d ln V is 0.12. The net moment doesn't change."]}, "run_times": {"this_property": ["r²SCAN+U relaxation in a fixed cell, 5 runs (10 atoms, 7×7×7 k-mesh, spin-polarised): from 25 s (2 steps) to 53 s (6 steps) on 16 vCPUs (AMD EPYC), summing to 2.8 min.", "r²SCAN+U single point with band energies, 3 runs (10 atoms, 7×7×7 k-mesh, bands at 49 k-points, spin-polarised): 20 to 22 s each on 16 vCPUs (AMD EPYC), summing to 63 s.", "Together these used 62 vCPU-minutes."]}}